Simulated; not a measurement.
{"formula": "CsSn2Cl5", "space_group": "I4/mcm", "property": "band gap under pressure", "method": {"name": "r²SCAN+rVV10, from cells of slightly less and more volume with the shape and atoms relaxed, at 0 K", "program": "dft", "known_error": "In our tests of r²SCAN on nine mostly stiff crystals without moments, the gap's dE/d ln V was on average 1.0 eV from the measured one and its dE/dP 7 meV per GPa, though a soft crystal's error per GPa can be many times that."}, "notes": ["The slopes leave out spin–orbit coupling, which can change them.", "The remaining notes are on the crystal's structure and ground state.", "The gap of a halide in r²SCAN+rVV10 is typically 25 to 35% too narrow, by our tests."], "caution": "Some of these results are doubtful; see the notes after them.", "values": {"gap_slope_with_pressure_meV_per_GPa": -76.5, "gap_slope_with_log_volume_eV": 1.17, "least_direct_gap_slope_with_log_volume_eV": 0.77, "hydrostatic_bulk_modulus_GPa": 15.3}, "structure": {"cell": {"a": 8.067, "c": 14.77}, "sites": [["Cs", "4a", 0, 0, 0.25], ["Sn", "8h", 0.1788, 0.6788, 0], ["Cl", "4c", 0, 0, 0], ["Cl", "16l", 0.1643, 0.6643, 0.3738]], "relaxed_in": "r²SCAN+rVV10", "starting_structure": "a measured one from the Crystallography Open Database"}, "ground_state": {"method": "r²SCAN+rVV10", "program": "dft", "energy_above_hull_meV_per_atom": 0, "band_gap_eV": 3.26, "band_gap_with_spin_orbit_eV": 3.21, "magnetic_order": "none"}, "notes_on_the_results": {"notes": ["With 2% less and more volume (steps of 0.02 in ln V), and the shape and atoms relaxed, the pressure changes by +0.33 and −0.28 GPa, which is a bulk modulus of 15.3 GPa. Each 1% of volume changes a by 0.23% and c by 0.53%.", "The r²SCAN+rVV10 gap changes by −24 meV when squeezed and by +23 meV when stretched, so dE/d ln V is 1.17 eV and dE/dP is −76.5 meV per GPa.", "The least direct gap changes by −16 meV when squeezed and by +15 meV when stretched, so its dE/d ln V is 0.77 eV and its dE/dP is −50.3 meV per GPa.", "A slope of under 1 eV in the volume is within the method's error, so even its sign is unsure."]}, "run_times": {"this_property": ["r²SCAN+rVV10 relaxation in a fixed cell, 5 runs (16 atoms, 75 k-points): from 8 s (2 steps) to 16 s (3 steps) on 16 vCPUs (AMD EPYC), summing to 65 s.", "r²SCAN+rVV10 single point with band energies, 3 runs (16 atoms, bands at 23 k-points): from 6 s (3×3×3 k-mesh) to 8 s (16 k-points) on 16 vCPUs (AMD EPYC), summing to 22 s.", "Together these used 23 vCPU-minutes."]}}